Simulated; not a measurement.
{"subject": "Diffusion of one Sb adatom at a B step (with a triangular microfacet) of fcc Co(111)", "series": ["Adatoms at a B step (with a triangular microfacet) of fcc Co(111), in which the adatom changes", "Sb adatoms at a B step (with a triangular microfacet) of metals' close-packed faces, in which the substrate's metal changes"], "substrate": "The cell has Co₉₆ and one adatom, in 10.06 × 11.80 Å at 90°, and is 24.5 Å high. It was cut from the fcc crystal (a = 3.557 Å in RPBE), with close-packed rows along x, and its lowest 48 atoms are held. The slab is the vicinal (3 3 2) face, whose straight steps have no kinks and lie only five or six rows apart. In RPBE the slab's moments of over 0.3 μB are all parallel. The clean slab was relaxed in each semilocal method, also from one random shake, which found nothing lower by over 0.02 eV. No other reconstruction was tried, whatever the real face does.", "method": {"RPBE": "Plane-wave PAW in the DFT code, with a cutoff of 420 eV (the middle of a smooth one), 3 × 3 k-points centred on Γ, Gaussian smearing of 0.15 eV extrapolated to zero, and a dipole correction. Spin is collinear, with a free moment. Each site and saddle is converged to 0.03 eV/Å on DFT's own forces, and each saddle's DFT curvature along its path is negative or nearly zero, unless a doubt says otherwise. Forces had an SCF tolerance of 1e-6 eV an atom, which is looser than the default. Each energy had the default, and the program's search for lower electronic states. In a magnetic slab that search keeps the order of the slab's moments.", "r²SCAN+rVV10": "Converged in the same way at its own lattice constant (-1.5%), with a cutoff of 510 eV. Its points began at RPBE's, and it had no search of its own for other sites or paths.", "search": "The learned potential PET-OMat-S v1.0.0, corrected to this case's 39 RPBE points, proposed the structures. From 17 unlike places it found 7 sites and traced 9 paths between sites, and 3 exchanges with one surface atom, of which DFT followed the lowest if it came within about 0.6 eV of the hops. Every energy here is DFT's, but which sites a saddle joins, and the stability of each point in other directions, rest on that corrected potential.", "left_out": "The energies have no zero-point or thermal part, and no spin–orbit coupling. The cell is neutral, and the surface has no defects but those named."}, "known_errors": ["Against 5 measured barriers along steps, r²SCAN+rVV10's median error is 35% (0.27 eV), and against 10 measured Ehrlich–Schwoebel barriers it is 0.15 eV (120% of their mean size), with 0.68 eV the worst. PBEsol's are 39% and 136%, and RPBE's 30% and 98%. Always guessing the median measured value would err by 18% and 0.05 eV (44%), so both miss our marks. It was noticed afterwards that one measured descent probably counts from a trap at the step's brink. Counted so, r²SCAN+rVV10's median error falls to 0.10 eV (85%), which still misses. Real steps have kinks, at which descent can be easier. On flat faces, mostly of metals, r²SCAN+rVV10's barriers have a median error of 26% against 87 measurements, which misses our mark of 20%.", "Against 26 measured adsorption energies of metal atoms, nearly all on metals, r²SCAN+rVV10's median error is 26% (0.53 eV; always guessing the measured median gives 15%), and it binds too strongly in 21. That misses our mark of 10%.", "A harder search from other starts, begun on another potential, was made for 7 random cases of this sort (1 slower one had not ended, and may do worse). It changed none of 27 barriers by over 0.03 eV, and 1 more had a value in only one of the searches. Rearranged structures are only met by chance, and it met one over 0.1 eV below the usual search's lowest in none of those cases.", "In 4 random cases at steps, one more layer with a finer k-mesh and more vacuum changed barriers by a mean of 0.02 eV (4% of their mean size) and at most 0.05 eV, and adsorption energies by a mean of 0.01 eV (1% or less of their mean size) and at most 0.01 eV. It changed one case's Ehrlich–Schwoebel barriers by more, from +0.09 to -0.06 eV by a hop, and from -0.07 to -0.16 by exchange. Wider terraces weren't tried. "], "meanings": "An adsorption energy is from the clean slab and the free atom, and is negative where the atom binds. The terrace's hop runs along the step, between the first and second rows behind the edge's own. A barrier for descending counts from the lowest site at the brink, or from the terrace's if the brink has none. An Ehrlich–Schwoebel barrier is the descent's saddle less that of the terrace's hop. In an exchange the adatom takes the place of an atom of the edge, and pushes it out to the step's foot. Exchange on the terrace and along the foot isn't covered, though on some (100) faces it is the terrace's easier move.", "energies_eV": {"barrier for hopping on the terrace": {"RPBE": 0.065, "r²SCAN+rVV10": 0.09}, "barrier for hopping along the step's foot": {"RPBE": 0.359, "r²SCAN+rVV10": 0.344}, "barrier for descending by a hop": {"RPBE": 0.56, "r²SCAN+rVV10": 0.666}, "Ehrlich–Schwoebel barrier, by a hop": {"RPBE": 0.534, "r²SCAN+rVV10": 0.759}, "barrier for descending by exchange": {"RPBE": 0.166, "r²SCAN+rVV10": 0.071}, "Ehrlich–Schwoebel barrier, by exchange": {"RPBE": 0.14, "r²SCAN+rVV10": 0.164}, "energy at the step's foot, from the terrace": {"RPBE": -0.548, "r²SCAN+rVV10": -0.509}, "adsorption energy at the step's foot": {"RPBE": -3.81, "r²SCAN+rVV10": -4.593}}, "rates_per_second": {"about": "At 25, 100, 250 and 400 °C, for crossing one copy of that saddle from the site that its barrier counts from, by transition-state theory with no tunnelling or recrossing. Every method takes RPBE's prefactors, which treat the adatom alone, on a held slab, as a quantum harmonic oscillator. The prefactors haven't been checked against measurements, and an error of 0.1 eV in a barrier changes a rate 49-fold at 25 °C and 5.6-fold at 400 °C.", "hopping on the terrace": {"prefactor": "1.3e12, 1.3e12, 1.3e12, 1.3e12 (from vibrations of 1.8, 1.8 and 4.8 THz at the site, and 2.4 and 4.8 THz across the saddle)", "RPBE": "1.1e11, 1.8e11, 3.2e11, 4.4e11", "r²SCAN+rVV10": "4.0e10, 8.1e10, 1.8e11, 2.8e11"}, "hopping along the step's foot": {"prefactor": "1.7e12, 1.7e12, 1.7e12, 1.7e12 (from vibrations of 2.2, 2.9 and 3.8 THz at the site, and 3.8 and 3.8 THz across the saddle)", "RPBE": "1.4e6, 2.4e7, 5.8e8, 3.4e9", "r²SCAN+rVV10": "2.5e6, 3.8e7, 8.1e8, 4.4e9"}, "descending by a hop": {"prefactor": "1.3e12, 1.3e12, 1.3e12, 1.3e12 (from vibrations of 1.6, 2.0 and 4.7 THz at the site, and 2.6 and 4.6 THz across the saddle)", "RPBE": "4.4e2, 3.5e4, 5.2e6, 8.2e7", "r²SCAN+rVV10": "7.1e0, 1.3e3, 4.9e5, 1.3e7"}, "descending by exchange": {"prefactor": "1.3e12, 1.3e12, 1.3e12, 1.3e12 (assumed to be that for hopping on the terrace, so these rates may be tenfold off or more)", "note": "The barrier is under 3 kT from 25 °C in r²SCAN+rVV10, and from 400 °C in RPBE. The motion is then no longer by separate hops, and the rate is only a scale.", "RPBE": "2.1e9, 7.6e9, 3.4e10, 7.6e10", "r²SCAN+rVV10": "8.4e10, 1.5e11, 2.8e11, 3.9e11"}}, "sites_and_saddles_in_RPBE": {"terrace site": {"nearest_neighbours_A": "1 Co at 2.54, 2 Co at 2.55", "distance_beyond_the_edge's_row_A": -2.84, "height_over_the_edge's_row_A": 2.13, "most_displaced_atom_of_the_slab": "Co, by 0.05 Å", "adatom's_Bader_charge_e": 0.08, "adatom's_Hirshfeld_moment_muB_along_the_top_layer's": -0.11, "change_in_the_work_function_eV": -0.09, "atoms_around_the_adatom_A": "Sb 0.00 0.00 0.00; Co 0.00 -1.10 -2.29; Co -1.30 1.10 -1.90; Co 1.30 1.10 -1.90; Co 0.00 3.17 -1.61; Co -2.51 -1.06 -2.28; Co 2.51 -1.06 -2.28"}, "saddle on the terrace": {"energy_over_the_terrace_site_eV": 0.065, "nearest_neighbours_A": "1 Co at 2.49, 1 Co at 2.50, 1 Co at 2.80", "distance_beyond_the_edge's_row_A": -3.29, "height_over_the_edge's_row_A": 2.12, "most_displaced_atom_of_the_slab": "Co, by 0.11 Å", "adatom's_Bader_charge_e": 0.07, "adatom's_Hirshfeld_moment_muB_along_the_top_layer's": -0.1, "change_in_the_work_function_eV": -0.09, "adatom's_rough_share_of_the_motion_along_the_path": 0.96, "atoms_around_the_adatom_A": "Sb 0.00 0.00 0.00; Co -0.85 -0.67 -2.24; Co 0.52 1.61 -1.83; Co 1.71 -0.61 -2.13; Co -2.00 1.49 -1.76; Co 0.46 -2.75 -2.58; Co 3.00 1.53 -1.82; Co -0.79 3.64 -1.52; Co -3.32 -0.62 -2.21; Co 0.46 0.46 -4.02"}, "site at the brink": {"energy_over_the_terrace_site_eV": 0.039, "nearest_neighbours_A": "1 Co at 2.52, 2 Co at 2.57", "distance_beyond_the_edge's_row_A": -0.71, "height_over_the_edge's_row_A": 2.11, "most_displaced_atom_of_the_slab": "Co, by 0.06 Å", "adatom's_Bader_charge_e": 0.02, "adatom's_Hirshfeld_moment_muB_along_the_top_layer's": -0.13, "change_in_the_work_function_eV": 0.03, "atoms_around_the_adatom_A": "Sb 0.00 0.00 0.00; Co -0.01 -1.06 -2.28; Co 1.29 1.11 -1.93; Co -1.29 1.10 -1.93; Co 2.50 -1.01 -2.25; Co -2.51 -1.01 -2.25"}, "saddle of the descent by a hop": {"energy_over_the_terrace_site_eV": 0.599, "nearest_neighbours_A": "2 Co at 2.45", "distance_beyond_the_edge's_row_A": 1.1, "height_over_the_edge's_row_A": 1.72, "most_displaced_atom_of_the_slab": "Co, by 0.12 Å", "adatom's_Bader_charge_e": 0.04, "adatom's_Hirshfeld_moment_muB_along_the_top_layer's": -0.14, "change_in_the_work_function_eV": 0.04, "adatom's_rough_share_of_the_motion_along_the_path": 0.97, "atoms_around_the_adatom_A": "Sb 0.00 0.00 0.00; Co -1.37 -0.77 -1.87; Co 1.38 -0.77 -1.87; Co 0.00 -2.84 -2.19; Co 0.00 0.37 -3.62; Co -3.78 -0.78 -1.88; Co 3.79 -0.78 -1.88; Co -1.26 2.51 -3.30; Co 1.26 2.51 -3.30"}, "saddle of the descent by exchange": {"energy_over_the_terrace_site_eV": 0.205, "nearest_neighbours_A": "1 Co at 2.51, 1 Co at 2.58, 1 Co at 2.63", "distance_beyond_the_edge's_row_A": -0.78, "height_over_the_edge's_row_A": 1.9, "most_displaced_atom_of_the_slab": "Co, by 0.71 Å", "adatom's_Bader_charge_e": -0.05, "adatom's_Hirshfeld_moment_muB_along_the_top_layer's": -0.1, "change_in_the_work_function_eV": 0.02, "adatom's_rough_share_of_the_motion_along_the_path": 0.22, "atoms_around_the_adatom_A": "Sb 0.00 0.00 0.00; Co -0.12 1.81 -1.74; Co 1.19 -1.03 -2.04; Co -1.37 -0.99 -2.01; Co 2.34 1.08 -1.70; Co -2.58 1.11 -1.72; Co -0.10 0.13 -3.83; Co -0.11 -3.14 -2.44"}, "site at the step's foot": {"energy_over_the_terrace_site_eV": -0.548, "nearest_neighbours_A": "3 Co at 2.65, 1 Co at 2.66, 1 Co at 2.71", "distance_beyond_the_edge's_row_A": 2.33, "height_over_the_edge's_row_A": 0.27, "most_displaced_atom_of_the_slab": "Co, by 0.08 Å", "adatom's_Bader_charge_e": -0.03, "adatom's_Hirshfeld_moment_muB_along_the_top_layer's": -0.07, "change_in_the_work_function_eV": 0.02, "atoms_around_the_adatom_A": "Sb 0.00 0.00 0.00; Co -1.28 1.06 -2.06; Co 1.28 1.06 -2.06; Co -1.29 -2.23 -0.64; Co 1.29 -2.23 -0.64; Co 0.00 -1.12 -2.47; Co 0.00 3.19 -1.72; Co -2.52 -1.09 -2.42; Co 2.53 -1.09 -2.42"}, "saddle along the step's foot": {"energy_over_the_terrace_site_eV": -0.189, "nearest_neighbours_A": "2 Co at 2.48, 2 Co at 2.86", "distance_beyond_the_edge's_row_A": 2.28, "height_over_the_edge's_row_A": 0.28, "most_displaced_atom_of_the_slab": "Co, by 0.22 Å", "adatom's_Bader_charge_e": 0.07, "adatom's_Hirshfeld_moment_muB_along_the_top_layer's": -0.05, "change_in_the_work_function_eV": -0.01, "adatom's_rough_share_of_the_motion_along_the_path": 0.93, "atoms_around_the_adatom_A": "Sb 0.00 0.00 0.00; Co 0.00 1.22 -2.16; Co 0.00 -2.41 -0.59; Co 1.25 -1.03 -2.36; Co -1.25 -1.03 -2.36; Co -2.49 -2.21 -0.62; Co 2.49 -2.21 -0.62; Co -2.51 1.11 -2.08; Co 2.51 1.11 -2.08; Co -1.27 3.26 -1.75; Co 1.27 3.26 -1.75"}}, "clean_surface": {"work_function_eV": {"RPBE": 4.58, "r²SCAN+rVV10": 4.95}, "largest_Hirshfeld_moment_of_an_atom_muB": {"RPBE": 1.91, "r²SCAN+rVV10": 1.96}}, "free_atom": {"moment_muB": {"RPBE": 3.0, "r²SCAN+rVV10": 3.0}}, "run_times": ["r²SCAN+rVV10 relaxation of a bulk metal in the DFT code (1 atoms): 13 s on 8 vCPUs (AMD EPYC).", "r²SCAN+rVV10 relaxation of a clean slab (96 atoms): 3,658 s on 16 vCPUs (Intel Xeon).", "RPBE relaxation of a bulk metal in the DFT code (1 atoms): 6 s on 8 vCPUs (AMD EPYC).", "RPBE relaxation of a clean slab, 2 runs (96 atoms): 119 to 541 s each on 16 vCPUs (Intel Xeon).", "search for sites and paths on the learned potential PET-OMat-S v1.0.0 (97 atoms): 136 s on 8 vCPUs (Intel Xeon).", "RPBE single points that steer the search in the DFT code, 10 runs (97 atoms): 13 to 21 s each on one H100.", "search for sites and paths on the learned potential PET-OMat-S v1.0.0, corrected to the DFT points so far, 4 runs (97 atoms): 211 to 299 s each on 8 vCPUs (AMD EPYC, Intel Xeon).", "RPBE points that settle a minimum, and its search for lower states, in the DFT code, 4 runs (97 atoms): 31 to 57 s each on one H100.", "RPBE points that settle a saddle, and its search for lower states, in the DFT code, 5 runs (97 atoms): 37 to 46 s each on one H100.", "RPBE single point of a clean slab, with the search for lower states, in the DFT code (96 atoms): 394 s on 16 vCPUs (AMD EPYC).", "RPBE states of a free atom in the DFT code (1 atoms): 14 s on 8 vCPUs (AMD EPYC).", "RPBE single points for the adatom's vibrations in the DFT code, 6 runs (97 atoms): 32 to 49 s each on one H100.", "r²SCAN+rVV10 single point of a clean slab, with the search for lower states, in the DFT code (96 atoms): 2,078 s on 16 vCPUs (Intel Xeon).", "r²SCAN+rVV10 states of a free atom in the DFT code (1 atoms): 122 s on 8 vCPUs (AMD EPYC).", "r²SCAN+rVV10 points that settle a minimum, and its search for lower states, in the DFT code, 3 runs (97 atoms): 159 to 224 s each on one H100.", "r²SCAN+rVV10 points that settle a saddle, and its search for lower states, in the DFT code, 5 runs (97 atoms): 135 to 3,922 s each on one H100."]}